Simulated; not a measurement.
{"formula": "Ca6Bi3P", "space_group": "P2_1/c", "property": "orbital make-up of the electronic states", "method": {"name": "r²SCAN+rVV10, with Löwdin's projections of the states", "program": "our DFT code", "known_error": "In our tests on 61 crystals, our DFT code and VASP agreed within 0.05 eV on a centre and 1 point on a share nine times in ten, but another choice of orbitals often changes a share by 10 to 60% of itself, and typically moves a centre by 0.1 eV, or by 0.3 for an early metal's d and 0.7 for a metal's p."}, "notes": ["Our DFT code projects the states on free atoms' orbitals, made orthogonal by Löwdin's method, and our own script averages over energy, so counts and shares are approximate.", "A shell's centre is the mean energy of the middle 80% of its filled states, over all its element's atoms, and its marks are the means around their 10% and 90% points. Its count includes its share of the bonds, so a formally empty shell has one too.", "Energies are from the valence-band top, and states are counted down to −17 eV. A shell may have gaps between its marks, so its centre is a mean and needn't be a level. Weight in a distant band can pull a mark far out, and the centre too.", "The shares of the highest filled and the lowest empty state are means over any states that are degenerate with them. Those within 0.3 eV can differ, since a flatter band nearby can outweigh that state.", "The rest of the states lies in shells that aren't named, such as most elements' outer s, or in no orbital, as between the atoms. At the lowest empty state it is so large that the named shells are a poor description. Most metals' empty p shells aren't projected on, so their neighbours' counts and shares take in part of that weight.", "The empty d shell of Ca is projected on for the shares, and not for the counts.", "The d shell of Ca is wide enough to take in part of the neighbours' states, so its weight in the filled states can be too high.", "These states are calculated without spin–orbit coupling, which would split Bi 6p.", "The remaining notes are on the crystal's structure and ground state.", "Without spin–orbit coupling, the gap in r²SCAN+rVV10 of a compound of Pb, Bi or Po can be far wider than the real one, as it is in PbTe and Bi₂Te₃.", "With spin–orbit coupling a gap in r²SCAN+rVV10 is usually too narrow, so it needn't be nearer the real one than the gap without."], "structure": {"cell": {"a": 7.652, "b": 8.163, "c": 13.199, "beta": 124.89}, "sites": [["Ca", "4e", 0.1391, 0.1793, 0.4401], ["Ca", "4e", 0.2536, 0.7052, 0.4292], ["Ca", "4e", 0.3974, 0.0657, 0.2618], ["Bi", "2a", 0, 0, 0], ["Bi", "4e", 0.2239, 0.0745, 0.7472], ["P", "2d", 0.5, 0, 0.5]], "relaxed_in": "r²SCAN+rVV10", "starting_structure": "a calculated one from the Alexandria database"}, "values": {"filled_shells": {"Bi 6s": {"electrons_per_atom": 1.8, "centre_eV": -9.82, "lower_mark_eV": -10.1, "upper_mark_eV": -9.3}, "Bi 6p": {"electrons_per_atom": 4.9, "centre_eV": -1.2, "lower_mark_eV": -2.4, "upper_mark_eV": -0.3}, "P 3p": {"electrons_per_atom": 5.0, "centre_eV": -1.84, "lower_mark_eV": -2.6, "upper_mark_eV": -0.8}}, "shares_within_0.3_eV_of_the_valence_band_top_percent": {"Bi 6p": 68, "Ca 3d": 25, "P 3p": 2, "the rest": 4}, "shares_within_0.3_eV_of_the_conduction_band_bottom_percent": {"Ca 3d": 62, "Bi 6s": 3, "Bi 6p": 2, "the rest": 33}, "shares_of_the_highest_filled_state_percent": {"Bi 6p": 67, "Ca 3d": 26, "P 3p": 4, "the rest": 2}, "shares_of_the_lowest_empty_state_percent": {"Ca 3d": 23, "Bi 6s": 18, "Bi 6p": 3, "the rest": 56}}, "ground_state": {"method": "r²SCAN+rVV10", "program": "our DFT code", "energy_above_hull_meV_per_atom": 63, "magnetic_order": "none"}, "run_times": {"this_property": ["Our DFT code, r²SCAN+rVV10 single point with density of states, 2 runs (20 atoms, 36 k-points, 280-point k-mesh for the density of states): 64 to 87 s each on 16 vCPUs (AMD EPYC).", "Of these, the runs added for the analysis of the shells (methods run: r²SCAN+rVV10) used 17 vCPU-minutes.", "Of these, the runs added for the analysis of the band edges (methods run: r²SCAN+rVV10) used 23 vCPU-minutes.", "A calculation may also rest on runs that weren't added for it."]}}